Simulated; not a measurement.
{"material": "amorphous Ti₀.₈Al₀.₂O₁.₉ on GaAs", "family": "amorphous insulators on silicon, germanium and other cubic channels", "design": {"channel": "GaAs", "host": "Ti", "guest": "Al", "share": 0.2, "nitrogen": 0}, "what": "one periodic stack of amorphous Ti₀.₈Al₀.₂O₁.₉ and GaAs(001), with two interfaces", "formula": "Al10Ga48Ti40As40O107", "method": "A stack is periodic, with two abrupt interfaces on GaAs(001), and has no native oxide, interlayer, hydrogen or fixed charge. Both of the channel's faces end in Ga. The insulator has just enough extra anions to take the electrons of the faces' cut bonds. The insulator was melted and quenched between the faces by the learned potential PET-MAD, with every mass set to 25 u, under restraints that keep the channel whole, its back bonds free of anions, the anions apart and the film unpolarised. Then r²SCAN relaxed it for up to about eight steps at one k-point, with the channel's inner planes held, and lined up the two sides by the potentials at their atoms. The insulator's edges are medians over 6 cells of the glass alone, which PET-MAD quenched and r²SCAN relaxed. They are from PBE0 with 1/ε∞ of exact exchange, in one snapshot of PET-MAD's zero-point and 300 K vibrations. The channel's edges are HSE06's at r²SCAN's lattice, with the valence edge raised as spin–orbit coupling raises r²SCAN's. The code is our DFT code, but for the channel's lattice and spin–orbit shift and the glass's ε∞, which are VASP's.", "check_against_measurements": {"summary": "This method failed its check, against internal photoemission from one group on 12 channels and photoemission from seven groups on silicon. Between channels, a change in the insulator's conduction edge over the channel's valence edge was 0.68 eV off (root mean square), where 0.5 was allowed and predicting no change gives 0.70. A change of insulator was 0.69 eV off for electrons, against 0.64, and 0.87 for holes, against 0.92. Without silica, both were about twice as far off as predicting no change. Against internal photoemission, the conduction edges of insulators other than silica lay 0.5 eV too low on silicon, on average, and 0.5 eV too high on germanium. Barriers for holes were 0.7 eV too high on average, and Al₂O₃'s and HfO₂'s on silicon 0.9 to 2.3 eV too high. Nine of the alloy channels weren't compared, SiGe among them. The channel's gap, which the barrier for electrons subtracts, is unchecked, as are the density, the permittivity and the bonds.", "properties": {}}, "caveats": ["The potential feels no long-range field, and it sets where the ions near the interface end up, and so the interface's dipole. Melting eight pairs again in r²SCAN moved their mean barriers by up to 0.7 eV, and the standard errors leave that out.", "A stack has a gap if r²SCAN gives it over 0.3 eV at its one k-point. The others are averaged in, and the mean is unsound if they are the majority.", "By our own rule, a cell is partly crystallised if its cations' strongest Bragg peak is over half a perfect crystal's. Glassy ones have 0.15 to 0.4 of it, and some lie between.", "The hybrid's gaps of these glasses can miss those of real films by about 2 eV either way. Silica's is 9.9 eV against a measured 8.9 (Afanas'ev and Stesmans, 2000)."], "this_stack": {"electron_barrier_ev": 0.741, "hole_barrier_ev": 2.746, "r2scan_gap_at_one_k_point_ev": 1.308}, "mean_of_all_stacks": {"electron_barrier_ev": 0.835, "hole_barrier_ev": 2.652, "percent_with_a_gap": 100.0}, "partly_crystallised": false, "strongest_bragg_peak_of_the_cations": 0.279, "mean_atom_of_the_channel_faces": {"bonds_to_insulator_anions": 1.938, "bonds_to_insulator_cations": 0.25, "bonds_along_the_face": 0.0, "share_with_under_four_bonds": 0.062}, "largest_force_left_ev_angstrom": 0.074, "quench_ps": 13.8, "structure_from_learned_potential": {"lattice_angstrom": [[11.336, 0.0, 0.0], [0.0, 11.336, 0.0], [0.0, 0.0, 33.373]], "sites_fractional": [["Ga", 0.9792, 0.9779, 0.4269], ["Ga", 0.2706, 0.2613, 0.4322], ["Ga", 0.9947, 0.4968, 0.4148], ["Ga", 0.2629, 0.7672, 0.4206], ["Ga", 0.4819, 0.0028, 0.4282], ["Ga", 0.8048, 0.2714, 0.4272], ["Ga", 0.4676, 0.4606, 0.4162], ["Ga", 0.7457, 0.7819, 0.4256], ["As", 0.1344, 0.3696, 0.3823], ["As", 0.3687, 0.1284, 0.3837], ["As", 0.1204, 0.8761, 0.3821], ["As", 0.3774, 0.6261, 0.3816], ["As", 0.6377, 0.3674, 0.3858], ["As", 0.8825, 0.1226, 0.3825], ["As", 0.6147, 0.8877, 0.3827], ["As", 0.8555, 0.629, 0.3827], ["Ga", 0.0056, 0.2508, 0.34], ["Ga", 0.248, 0.002, 0.3403], ["Ga", 0.9942, 0.7456, 0.3409], ["Ga", 0.2489, 0.4985, 0.3394], ["Ga", 0.5015, 0.2466, 0.3414], ["Ga", 0.7492, 0.0027, 0.3402], ["Ga", 0.5033, 0.7525, 0.3397], ["Ga", 0.7453, 0.4998, 0.3396], ["As", 0.125, 0.125, 0.2972], ["As", 0.375, 0.375, 0.2972], ["As", 0.125, 0.625, 0.2972], ["As", 0.375, 0.875, 0.2972], ["As", 0.625, 0.125, 0.2972], ["As", 0.875, 0.375, 0.2972], ["As", 0.625, 0.625, 0.2972], ["As", 0.875, 0.875, 0.2972], ["Ga", 0.0, 0.0, 0.2548], ["Ga", 0.25, 0.25, 0.2548], ["Ga", 0.0, 0.5, 0.2548], ["Ga", 0.25, 0.75, 0.2548], ["Ga", 0.5, 0.0, 0.2548], ["Ga", 0.75, 0.25, 0.2548], ["Ga", 0.5, 0.5, 0.2548], ["Ga", 0.75, 0.75, 0.2548], ["As", 0.125, 0.375, 0.2123], ["As", 0.375, 0.125, 0.2123], ["As", 0.125, 0.875, 0.2123], ["As", 0.375, 0.625, 0.2123], ["As", 0.625, 0.375, 0.2123], ["As", 0.875, 0.125, 0.2123], ["As", 0.625, 0.875, 0.2123], ["As", 0.875, 0.625, 0.2123], ["Ga", 0.0, 0.25, 0.1698], ["Ga", 0.25, 0.0, 0.1698], ["Ga", 0.0, 0.75, 0.1698], ["Ga", 0.25, 0.5, 0.1698], ["Ga", 0.5, 0.25, 0.1698], ["Ga", 0.75, 0.0, 0.1698], ["Ga", 0.5, 0.75, 0.1698], ["Ga", 0.75, 0.5, 0.1698], ["As", 0.125, 0.125, 0.1274], ["As", 0.375, 0.375, 0.1274], ["As", 0.125, 0.625, 0.1274], ["As", 0.375, 0.875, 0.1274], ["As", 0.625, 0.125, 0.1274], ["As", 0.875, 0.375, 0.1274], ["As", 0.625, 0.625, 0.1274], ["As", 0.875, 0.875, 0.1274], ["Ga", 0.0076, 0.0001, 0.0831], ["Ga", 0.2533, 0.2479, 0.0839], ["Ga", 0.001, 0.5036, 0.0834], ["Ga", 0.2443, 0.7495, 0.0826], ["Ga", 0.4999, 0.9983, 0.0869], ["Ga", 0.7502, 0.2536, 0.0854], ["Ga", 0.4996, 0.5, 0.0811], ["Ga", 0.7485, 0.7489, 0.0875], ["As", 0.1338, 0.3781, 0.0402], ["As", 0.3772, 0.1155, 0.0424], ["As", 0.1258, 0.8732, 0.0364], ["As", 0.3618, 0.6211, 0.0377], ["As", 0.6382, 0.3793, 0.0379], ["As", 0.8822, 0.1355, 0.0451], ["As", 0.6297, 0.8776, 0.0476], ["As", 0.8717, 0.6348, 0.0443], ["Ga", 0.9851, 0.2797, 0.0008], ["Ga", 0.2806, 0.9738, 0.9944], ["Ga", 0.9556, 0.7824, 0.9971], ["Ga", 0.2501, 0.4823, 0.9883], ["Ga", 0.5451, 0.2044, 0.0091], ["Ga", 0.767, 0.9973, 0.0061], ["Ga", 0.4885, 0.7678, 0.008], ["Ga", 0.7853, 0.4997, 0.995], ["O", 0.778, 0.2306, 0.4788], ["O", 0.901, 0.8436, 0.8818], ["O", 0.501, 0.3997, 0.8236], ["Ti", 0.2085, 0.5199, 0.8809], ["O", 0.5838, 0.9543, 0.7765], ["O", 0.7929, 0.0835, 0.91], ["O", 0.0229, 0.0111, 0.656], ["O", 0.7898, 0.3382, 0.7133], ["Ti", 0.1257, 0.1051, 0.5088], ["O", 0.5768, 0.4836, 0.7388], ["O", 0.0468, 0.8123, 0.594], ["O", 0.55, 0.6111, 0.8157], ["O", 0.4034, 0.0761, 0.6017], ["O", 0.0409, 0.7781, 0.8078], ["Ti", 0.6217, 0.0065, 0.6695], ["O", 0.8823, 0.3709, 0.5607], ["Al", 0.5094, 0.2461, 0.8357], ["Ti", 0.5905, 0.54, 0.615], ["O", 0.8452, 0.2627, 0.8575], ["Al", 0.6575, 0.6511, 0.926], ["O", 0.3243, 0.8463, 0.5914], ["O", 0.753, 0.0998, 0.6831], ["Ti", 0.4005, 0.3137, 0.9237], ["Ti", 0.9268, 0.387, 0.503], ["Ti", 0.8395, 0.1836, 0.7172], ["O", 0.1354, 0.9114, 0.7277], ["O", 0.0542, 0.1711, 0.8782], ["O", 0.0592, 0.6146, 0.4443], ["Ti", 0.6346, 0.1905, 0.4999], ["O", 0.7688, 0.796, 0.5528], ["O", 0.0359, 0.2453, 0.5242], ["O", 0.5786, 0.3403, 0.5067], ["O", 0.7989, 0.9867, 0.5134], ["O", 0.5629, 0.7227, 0.9613], ["Ti", 0.6316, 0.1623, 0.9272], ["Ti", 0.1923, 0.5972, 0.6896], ["O", 0.9745, 0.2822, 0.7977], ["Ti", 0.4616, 0.5919, 0.7122], ["O", 0.3056, 0.6421, 0.8552], ["O", 0.7966, 0.4796, 0.4955], ["Ti", 0.347, 0.8635, 0.6793], ["O", 0.5319, 0.2495, 0.8886], ["Ti", 0.8773, 0.2303, 0.9166], ["O", 0.3891, 0.9254, 0.7268], ["O", 0.1672, 0.1026, 0.79], ["O", 0.9315, 0.3694, 0.4441], ["O", 0.1605, 0.5052, 0.9391], ["O", 0.6924, 0.7866, 0.4792], ["O", 0.9646, 0.3835, 0.9009], ["O", 0.2345, 0.9388, 0.5186], ["O", 0.0349, 0.0368, 0.474], ["Ti", 0.4741, 0.9373, 0.5966], ["O", 0.423, 0.7541, 0.5215], ["O", 0.7409, 0.2829, 0.9372], ["O", 0.551, 0.0924, 0.4666], ["Ti", 0.0191, 0.3093, 0.8541], ["O", 0.995, 0.6713, 0.9588], ["O", 0.7392, 0.4176, 0.7981], ["O", 0.3723, 0.3998, 0.9682], ["O", 0.182, 0.3233, 0.7489], ["Ti", 0.3573, 0.1437, 0.6521], ["O", 0.332, 0.699, 0.6841], ["O", 0.635, 0.9913, 0.6162], ["O", 0.4159, 0.8897, 0.9754], ["Ti", 0.8782, 0.8002, 0.5939], ["Ti", 0.0921, 0.6285, 0.6006], ["O", 0.6696, 0.7956, 0.9033], ["O", 0.8724, 0.869, 0.4451], ["O", 0.1245, 0.6588, 0.7339], ["Ti", 0.0803, 0.6556, 0.4952], ["Ti", 0.0496, 0.3155, 0.5773], ["O", 0.3525, 0.4425, 0.8877], ["O", 0.2284, 0.1786, 0.477], ["O", 0.0364, 0.4974, 0.5123], ["Al", 0.9939, 0.0531, 0.6063], ["O", 0.4983, 0.4221, 0.6068], ["Ti", 0.0546, 0.7932, 0.7523], ["Ti", 0.7113, 0.4803, 0.6995], ["O", 0.8659, 0.9733, 0.5922], ["O", 0.4939, 0.1118, 0.6775], ["O", 0.3785, 0.882, 0.4461], ["Ti", 0.1838, 0.0967, 0.9048], ["Ti", 0.6566, 0.4766, 0.5211], ["Al", 0.0884, 0.2135, 0.7675], ["O", 0.2769, 0.222, 0.9132], ["O", 0.0986, 0.6705, 0.6515], ["O", 0.9844, 0.1948, 0.9549], ["O", 0.9302, 0.4287, 0.9799], ["O", 0.9686, 0.7587, 0.5076], ["O", 0.2135, 0.3237, 0.5776], ["Ti", 0.7212, 0.9913, 0.5592], ["Ti", 0.3266, 0.4169, 0.5983], ["Ti", 0.2947, 0.8231, 0.8586], ["O", 0.2549, 0.0065, 0.8657], ["Ti", 0.5238, 0.8638, 0.9282], ["O", 0.2235, 0.7343, 0.4734], ["O", 0.588, 0.0013, 0.9119], ["Al", 0.6825, 0.052, 0.798], ["Ti", 0.1207, 0.0421, 0.6946], ["Ti", 0.4615, 0.8609, 0.7687], ["Ti", 0.1819, 0.8787, 0.5681], ["Ti", 0.465, 0.5482, 0.8557], ["O", 0.8219, 0.7699, 0.6435], ["Al", 0.5988, 0.481, 0.7917], ["O", 0.7422, 0.9704, 0.8375], ["O", 0.7906, 0.1327, 0.7672], ["O", 0.7795, 0.6122, 0.7141], ["O", 0.4177, 0.8254, 0.8913], ["O", 0.6585, 0.1363, 0.5504], ["Ti", 0.0193, 0.7563, 0.8619], ["Ti", 0.3601, 0.6521, 0.5647], ["Ti", 0.7645, 0.9315, 0.8874], ["O", 0.4074, 0.1496, 0.818], ["Ti", 0.2408, 0.347, 0.7011], ["O", 0.0302, 0.4655, 0.6063], ["Ti", 0.7981, 0.2761, 0.8068], ["O", 0.4811, 0.7123, 0.7471], ["O", 0.2583, 0.9849, 0.6601], ["O", 0.5687, 0.9014, 0.5497], ["O", 0.0383, 0.6023, 0.8813], ["O", 0.1846, 0.6952, 0.552], ["Ti", 0.8589, 0.4876, 0.5985], ["O", 0.5852, 0.6069, 0.5095], ["O", 0.3398, 0.892, 0.8079], ["O", 0.0057, 0.1534, 0.7241], ["O", 0.3407, 0.307, 0.6468], ["O", 0.3686, 0.3807, 0.4458], ["O", 0.1353, 0.4462, 0.6804], ["O", 0.4965, 0.2152, 0.957], ["O", 0.6465, 0.1944, 0.8165], ["O", 0.8506, 0.8896, 0.9777], ["O", 0.1976, 0.017, 0.9502], ["O", 0.5039, 0.6627, 0.5931], ["O", 0.7734, 0.5699, 0.9455], ["Al", 0.8339, 0.8404, 0.4994], ["O", 0.9113, 0.8153, 0.7295], ["O", 0.5709, 0.5746, 0.6714], ["O", 0.5614, 0.568, 0.8962], ["Al", 0.29, 0.0571, 0.8155], ["O", 0.1547, 0.8114, 0.8831], ["O", 0.3676, 0.5059, 0.5495], ["Al", 0.5896, 0.7608, 0.5213], ["O", 0.4806, 0.8834, 0.6511], ["O", 0.6564, 0.0995, 0.9837], ["Ti", 0.7923, 0.7706, 0.6969], ["O", 0.9211, 0.6342, 0.5859], ["O", 0.2607, 0.5612, 0.6116], ["O", 0.7566, 0.4762, 0.6437], ["O", 0.2276, 0.1746, 0.6907], ["Al", 0.3243, 0.8379, 0.4934], ["O", 0.1472, 0.4118, 0.8487], ["O", 0.7062, 0.5204, 0.5733], ["O", 0.6736, 0.8748, 0.6991], ["O", 0.3346, 0.4905, 0.7111], ["O", 0.9973, 0.2074, 0.6098], ["Ti", 0.9905, 0.533, 0.9349], ["O", 0.1055, 0.0291, 0.569]]}, "structure_after_r2scan": {"lattice_angstrom": [[11.336, 0.0, 0.0], [0.0, 11.336, 0.0], [0.0, 0.0, 33.373]], "sites_fractional": [["Ga", 0.9789, 0.9741, 0.427], ["Ga", 0.2705, 0.261, 0.4314], ["Ga", 0.992, 0.4938, 0.4139], ["Ga", 0.2635, 0.7653, 0.4195], ["Ga", 0.4826, 0.0007, 0.4277], ["Ga", 0.8026, 0.2691, 0.4275], ["Ga", 0.4697, 0.4609, 0.4173], ["Ga", 0.746, 0.7772, 0.4255], ["As", 0.1339, 0.3683, 0.3823], ["As", 0.3689, 0.1269, 0.3837], ["As", 0.1204, 0.875, 0.382], ["As", 0.3791, 0.6246, 0.3817], ["As", 0.6376, 0.3664, 0.3863], ["As", 0.8824, 0.1207, 0.3832], ["As", 0.6157, 0.8859, 0.383], ["As", 0.8547, 0.6274, 0.3824], ["Ga", 0.0044, 0.2491, 0.34], ["Ga", 0.2478, 0.0013, 0.3401], ["Ga", 0.994, 0.7451, 0.3407], ["Ga", 0.249, 0.4982, 0.3394], ["Ga", 0.5007, 0.2462, 0.3414], ["Ga", 0.7495, 0.0023, 0.3403], ["Ga", 0.5034, 0.7522, 0.3395], ["Ga", 0.744, 0.4982, 0.3393], ["As", 0.125, 0.125, 0.2972], ["As", 0.375, 0.375, 0.2972], ["As", 0.125, 0.625, 0.2972], ["As", 0.375, 0.875, 0.2972], ["As", 0.625, 0.125, 0.2972], ["As", 0.875, 0.375, 0.2972], ["As", 0.625, 0.625, 0.2972], ["As", 0.875, 0.875, 0.2972], ["Ga", 0.0, 0.0, 0.2548], ["Ga", 0.25, 0.25, 0.2548], ["Ga", 0.0, 0.5, 0.2548], ["Ga", 0.25, 0.75, 0.2548], ["Ga", 0.5, 0.0, 0.2548], ["Ga", 0.75, 0.25, 0.2548], ["Ga", 0.5, 0.5, 0.2548], ["Ga", 0.75, 0.75, 0.2548], ["As", 0.125, 0.375, 0.2123], ["As", 0.375, 0.125, 0.2123], ["As", 0.125, 0.875, 0.2123], ["As", 0.375, 0.625, 0.2123], ["As", 0.625, 0.375, 0.2123], ["As", 0.875, 0.125, 0.2123], ["As", 0.625, 0.875, 0.2123], ["As", 0.875, 0.625, 0.2123], ["Ga", 0.0, 0.25, 0.1698], ["Ga", 0.25, 0.0, 0.1698], ["Ga", 0.0, 0.75, 0.1698], ["Ga", 0.25, 0.5, 0.1698], ["Ga", 0.5, 0.25, 0.1698], ["Ga", 0.75, 0.0, 0.1698], ["Ga", 0.5, 0.75, 0.1698], ["Ga", 0.75, 0.5, 0.1698], ["As", 0.125, 0.125, 0.1274], ["As", 0.375, 0.375, 0.1274], ["As", 0.125, 0.625, 0.1274], ["As", 0.375, 0.875, 0.1274], ["As", 0.625, 0.125, 0.1274], ["As", 0.875, 0.375, 0.1274], ["As", 0.625, 0.625, 0.1274], ["As", 0.875, 0.875, 0.1274], ["Ga", 0.0073, 0.9999, 0.0833], ["Ga", 0.2529, 0.2483, 0.0839], ["Ga", 0.0013, 0.5032, 0.0835], ["Ga", 0.2442, 0.7494, 0.0826], ["Ga", 0.4987, 0.9992, 0.0869], ["Ga", 0.75, 0.2536, 0.0854], ["Ga", 0.5, 0.4994, 0.0813], ["Ga", 0.7482, 0.7491, 0.0873], ["As", 0.1329, 0.3779, 0.0401], ["As", 0.3752, 0.1156, 0.042], ["As", 0.1243, 0.8725, 0.0364], ["As", 0.3615, 0.6199, 0.0375], ["As", 0.6384, 0.3795, 0.0376], ["As", 0.8812, 0.1343, 0.045], ["As", 0.6284, 0.8778, 0.0473], ["As", 0.8716, 0.6335, 0.0442], ["Ga", 0.9827, 0.2795, 0.0012], ["Ga", 0.2795, 0.9732, 0.9946], ["Ga", 0.9541, 0.7812, 0.9973], ["Ga", 0.2496, 0.4825, 0.9882], ["Ga", 0.544, 0.2048, 0.0096], ["Ga", 0.7657, 0.9959, 0.006], ["Ga", 0.4874, 0.7675, 0.0083], ["Ga", 0.785, 0.4995, 0.9946], ["O", 0.7796, 0.2266, 0.4794], ["O", 0.8997, 0.8429, 0.8817], ["O", 0.5002, 0.3969, 0.8237], ["Ti", 0.2073, 0.5179, 0.8811], ["O", 0.5802, 0.9542, 0.7749], ["O", 0.7918, 0.0813, 0.9098], ["O", 0.024, 0.008, 0.6564], ["O", 0.7884, 0.3326, 0.7145], ["Ti", 0.1282, 0.1017, 0.5083], ["O", 0.5777, 0.4796, 0.7393], ["O", 0.0515, 0.8107, 0.594], ["O", 0.5503, 0.6078, 0.8159], ["O", 0.4047, 0.0705, 0.6016], ["O", 0.0486, 0.7759, 0.8089], ["Ti", 0.6235, 0.0004, 0.6695], ["O", 0.882, 0.3677, 0.5604], ["Al", 0.5089, 0.2438, 0.836], ["Ti", 0.5881, 0.5324, 0.6142], ["O", 0.843, 0.2615, 0.8577], ["Al", 0.6552, 0.6509, 0.9261], ["O", 0.3252, 0.8434, 0.5923], ["O", 0.7543, 0.0937, 0.6835], ["Ti", 0.4009, 0.3125, 0.9237], ["Ti", 0.9268, 0.3835, 0.5025], ["Ti", 0.8398, 0.1789, 0.7176], ["O", 0.1325, 0.9087, 0.729], ["O", 0.0536, 0.1685, 0.8785], ["O", 0.0564, 0.6089, 0.4446], ["Ti", 0.6362, 0.1852, 0.5001], ["O", 0.7777, 0.7974, 0.5546], ["O", 0.0344, 0.2409, 0.524], ["O", 0.5813, 0.3355, 0.508], ["O", 0.7996, 0.9826, 0.5127], ["O", 0.5615, 0.7223, 0.9615], ["Ti", 0.6305, 0.1601, 0.9281], ["Ti", 0.1932, 0.5924, 0.69], ["O", 0.974, 0.2775, 0.798], ["Ti", 0.4634, 0.5844, 0.7127], ["O", 0.3047, 0.6399, 0.8552], ["O", 0.7959, 0.4782, 0.4957], ["Ti", 0.3485, 0.8559, 0.6772], ["O", 0.5319, 0.2477, 0.8888], ["Ti", 0.8756, 0.2288, 0.9171], ["O", 0.3863, 0.9166, 0.7253], ["O", 0.1676, 0.099, 0.7898], ["O", 0.9299, 0.3677, 0.4443], ["O", 0.1604, 0.5047, 0.9383], ["O", 0.6929, 0.7812, 0.4798], ["O", 0.9632, 0.3805, 0.9012], ["O", 0.2337, 0.9375, 0.5187], ["O", 0.0355, 0.0312, 0.4747], ["Ti", 0.4767, 0.9318, 0.5961], ["O", 0.4177, 0.7499, 0.5204], ["O", 0.7395, 0.2818, 0.9377], ["O", 0.5522, 0.0886, 0.4669], ["Ti", 0.0183, 0.3069, 0.8545], ["O", 0.9956, 0.6697, 0.959], ["O", 0.7402, 0.4164, 0.799], ["O", 0.3711, 0.3996, 0.9678], ["O", 0.1809, 0.3189, 0.749], ["Ti", 0.3587, 0.1371, 0.6521], ["O", 0.3326, 0.6916, 0.6837], ["O", 0.6372, 0.9846, 0.6162], ["O", 0.4148, 0.8889, 0.9753], ["Ti", 0.8837, 0.8013, 0.5953], ["Ti", 0.0933, 0.6229, 0.5997], ["O", 0.6676, 0.7948, 0.9033], ["O", 0.8725, 0.8638, 0.4451], ["O", 0.1233, 0.6554, 0.7337], ["Ti", 0.081, 0.6508, 0.4946], ["Ti", 0.0486, 0.3109, 0.5761], ["O", 0.3505, 0.4403, 0.8871], ["O", 0.2273, 0.1765, 0.4762], ["O", 0.0369, 0.4925, 0.5131], ["Al", 0.9965, 0.0537, 0.6071], ["O", 0.5004, 0.4116, 0.6046], ["Ti", 0.0543, 0.7891, 0.7533], ["Ti", 0.7117, 0.4751, 0.699], ["O", 0.8698, 0.9743, 0.5924], ["O", 0.4949, 0.1042, 0.6777], ["O", 0.3776, 0.8803, 0.4457], ["Ti", 0.1842, 0.0943, 0.9045], ["Ti", 0.6568, 0.4733, 0.5211], ["Al", 0.0872, 0.2091, 0.7678], ["O", 0.2776, 0.2194, 0.9126], ["O", 0.1035, 0.6647, 0.6508], ["O", 0.9817, 0.1939, 0.9554], ["O", 0.93, 0.4285, 0.9796], ["O", 0.9699, 0.7538, 0.508], ["O", 0.2135, 0.3147, 0.5771], ["Ti", 0.7247, 0.9846, 0.5588], ["Ti", 0.3279, 0.4068, 0.5968], ["Ti", 0.2923, 0.8209, 0.8587], ["O", 0.2528, 0.0021, 0.8651], ["Ti", 0.5218, 0.8632, 0.9286], ["O", 0.2208, 0.7329, 0.4723], ["O", 0.5858, 0.0003, 0.9122], ["Al", 0.6799, 0.0497, 0.7974], ["Ti", 0.1219, 0.0379, 0.6952], ["Ti", 0.4602, 0.8573, 0.7677], ["Ti", 0.1836, 0.8794, 0.5686], ["Ti", 0.463, 0.5469, 0.8557], ["O", 0.8285, 0.7713, 0.6457], ["Al", 0.5995, 0.4774, 0.7924], ["O", 0.7366, 0.9675, 0.8372], ["O", 0.7907, 0.1283, 0.7673], ["O", 0.7789, 0.6074, 0.7138], ["O", 0.4157, 0.8245, 0.8909], ["O", 0.6555, 0.1271, 0.5505], ["Ti", 0.0192, 0.755, 0.8629], ["Ti", 0.3568, 0.64, 0.5631], ["Ti", 0.762, 0.93, 0.8871], ["O", 0.4063, 0.1472, 0.8187], ["Ti", 0.2413, 0.3418, 0.7014], ["O", 0.0321, 0.4617, 0.6049], ["Ti", 0.7973, 0.2735, 0.807], ["O", 0.4823, 0.7072, 0.7468], ["O", 0.2581, 0.9796, 0.6601], ["O", 0.571, 0.8906, 0.5495], ["O", 0.034, 0.6007, 0.8813], ["O", 0.1855, 0.6875, 0.5521], ["Ti", 0.8598, 0.4845, 0.5986], ["O", 0.5805, 0.6015, 0.509], ["O", 0.3408, 0.8893, 0.8074], ["O", 0.0064, 0.1498, 0.7243], ["O", 0.3416, 0.3004, 0.6465], ["O", 0.3672, 0.3807, 0.4454], ["O", 0.1362, 0.441, 0.6805], ["O", 0.4949, 0.2143, 0.9573], ["O", 0.6451, 0.1923, 0.8159], ["O", 0.8495, 0.8881, 0.9775], ["O", 0.1964, 0.0163, 0.95], ["O", 0.4985, 0.6513, 0.5929], ["O", 0.7723, 0.5699, 0.945], ["Al", 0.8359, 0.8355, 0.4994], ["O", 0.9088, 0.8106, 0.7323], ["O", 0.5706, 0.5629, 0.671], ["O", 0.557, 0.5678, 0.8968], ["Al", 0.2904, 0.0532, 0.8154], ["O", 0.1544, 0.8075, 0.885], ["O", 0.365, 0.4951, 0.5474], ["Al", 0.5803, 0.756, 0.5179], ["O", 0.484, 0.8747, 0.6502], ["O", 0.6542, 0.0993, 0.9839], ["Ti", 0.7927, 0.7667, 0.6981], ["O", 0.9221, 0.633, 0.5881], ["O", 0.2632, 0.5509, 0.6101], ["O", 0.7615, 0.4697, 0.6439], ["O", 0.2298, 0.1693, 0.6909], ["Al", 0.3205, 0.8362, 0.4925], ["O", 0.1455, 0.4089, 0.8489], ["O", 0.7064, 0.5185, 0.5735], ["O", 0.6714, 0.8683, 0.6997], ["O", 0.3346, 0.4847, 0.7121], ["O", 0.9963, 0.2072, 0.6105], ["Ti", 0.9883, 0.5325, 0.935], ["O", 0.1103, 0.0287, 0.5708]]}, "definitions": "The barrier for holes is the channel's valence edge less the insulator's, and that for electrons is the insulator's conduction edge less the channel's. By our own rule, the glass's valence edge passes over one filled level for every 20 anions, which in oxides usually puts it 0.2 to 0.7 eV under the highest, and with nitrogen can put it further. Its conduction edge passes over up to as many empty levels that are spread over fewer than ten atoms.", "run_times": ["r²SCAN and HSE06 on the channel's crystal in our DFT code (8 atoms): 46 s on 16 vCPUs (Intel Xeon).", "melt, quench and vibrations of the glass with PET-MAD, 6 runs (116 atoms): 2,775 to 2,867 s each on 4 vCPUs (AMD EPYC).", "r²SCAN relaxation of the glass in our DFT code, 6 runs (116 atoms): 217 to 786 s each on 16 vCPUs (AMD EPYC, Intel Xeon).", "levels of the glass in our DFT code, once with HSE06 and twice with dielectric-dependent PBE0, 6 runs (116 atoms): 371 to 501 s each on 16 vCPUs (AMD EPYC, Intel Xeon).", "melt and quench of the insulator on the channel with PET-MAD, 10 runs (245 atoms): 819 to 1,539 s each on 16 vCPUs (AMD EPYC, Intel Xeon).", "r²SCAN relaxation of the stack in our DFT code, 10 runs (245 atoms): 288 to 1,048 s each on 16 vCPUs (AMD EPYC, Intel Xeon)."]}